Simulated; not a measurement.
{"formula": "Ba2CaB6O12", "space_group": "R-3", "property": "vacancy", "of": {"defect": "Ca vacancy", "charge": 0}, "method": {"name": "r²SCAN supercell, relaxed in a fixed cell", "program": "dft", "known_error": "In 25 pure metals the vacancy's energy was 0.3 eV from the measured one on average and up to 1.1 eV off, and five vacancies other than O's in compounds with a gap were 0.2 to 1.1 eV too low; no alloy or metallic compound was checked, and of magnetic compounds only two oxides, whose O vacancies were 0.3 and 0.9 eV too high."}, "notes": ["It is in a supercell of 84 atoms that repeats every 10.2 Å.", "In the compound the chemical potential of Ca is at most its element's, and wherever it is lower, the vacancy costs less by as much.", "Only the neutral defect was calculated, though in a crystal with a gap a charged one may cost less.", "The remaining notes are on the crystal's structure and ground state.", "The gap in r²SCAN is typically 20 to 30% too narrow, by our tests."], "caution": "Some of these results are doubtful; see the notes after them.", "values": {"formation_energy_with_its_atom_put_in_its_element_eV": 11.9, "element_as": "fcc Ca (space group Fm-3m)", "change_of_net_moment_muB": 0.0}, "structure": {"cell": {"a": 7.174, "c": 17.61}, "sites": [["Ba", "6c", 0, 0, 0.2084], ["Ca", "3a", 0, 0, 0], ["B", "18f", 0.0462, 0.218, 0.5839], ["O", "18f", 0.0009, 0.25, 0.9131], ["O", "18f", 0.0442, 0.2104, 0.4142]], "relaxed_in": "r²SCAN", "starting_structure": "a measured one from the Crystallography Open Database"}, "ground_state": {"method": "r²SCAN", "program": "dft", "energy_above_hull_meV_per_atom": 0, "magnetic_order": "none"}, "notes_on_the_results": {"notes": ["With no atom moved, it would take 12.85 eV in a run without spin, and perhaps far less with spin.", "Relaxing moves the nearest atoms: 6 O by between 0.66 Å inwards and 0.39 Å outwards. That counts only the distance from the site, and the whole move is up to 2.21 Å. The distances that shorten by 0.4 Å or more, to under 3.6 Å, are 1 Ba–O from 4.63 to 2.87 Å, 1 O–O from 3.54 to 1.44 Å, 1 B–Ba from 3.93 to 3.32 Å, 1 Ba–O from 3.88 to 3.43 Å, 1 B–O from 3.50 to 2.42 Å, 1 B–O from 4.30 to 2.42 Å and 15 more, which may include new bonds. Further out, 1 B and 1 O move by 0.6 to 0.9 Å.", "The crystal's gap in r²SCAN is 5.71 eV, and the vacancy leaves 2.0 empty states in it, about 4.7 eV above the valence band. Further empty levels lie down to about 0.2 eV under the conduction band, and its filled levels lie up to about 0.2 eV above the valence band.", "A learned potential (PET-OMat) gave DFT its first guess, and found no other low minimum by pushing the atoms around this vacancy. Two further starting structures for DFT had a new bond between two of the vacancy's anions. One of those gave the lowest form. Also relaxed: the same site from its first guess, 0.11 eV higher (its largest move is O's 0.25 Å)."]}, "run_times": {"this_property": ["The learned potential PET-OMat, relaxations of a supercell with a vacancy (83 atoms, 1 defect position): 2.0 min on 16 vCPUs (AMD EPYC).", "r²SCAN relaxation in a fixed cell, 6 runs (2×2×2 k-mesh): from 17 s (83 atoms, 6 steps) to 77 s (83 atoms, 16 steps) on 16 vCPUs (AMD EPYC), summing to 4.8 min.", "r²SCAN single point, 14 runs (83 atoms): from 11 s (2×2×2 k-mesh) to 72 s (2×2×2 k-mesh, spin-polarised) on 16 vCPUs (AMD EPYC), summing to 8.2 min.", "r²SCAN single point, 2 runs (21 atoms): 6 s (32 k-points) and 11 s (108 k-points) on 4 vCPUs (AMD EPYC).", "Together these used 4.0 vCPU-hours.", "Its runs, timed or not, include those on the perfect crystal, but not any shared ones behind its element's energy."]}}